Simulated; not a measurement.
{"formula": "VPdPt", "space_group": "Cmcm", "property": "altermagnetism and spin splitting", "method": {"name": "r²SCAN", "program": "dft", "known_error": "Its classing of a given order agreed with a second analysis for all 137 antiferromagnets in our tests, so it is as sure as the calculated order and structure."}, "notes": ["The values leave out spin–orbit coupling.", "The remaining notes are on the crystal's structure and ground state.", "r²SCAN can give a metal moments that are too large, or that the real one lacks, and can choose the wrong order."], "caution": "The crystal's structure or ground state is in some doubt; see the notes after the results.", "values": {"is_altermagnet": false, "largest_spin_moment_within_a_sphere_μB": 1.36}, "structure": {"cell": {"a": 2.73, "b": 14.414, "c": 4.428}, "sites": [["V", "4c", 0, 0.0554, 0.25], ["Pd", "4c", 0, 0.7184, 0.25], ["Pt", "4c", 0, 0.3957, 0.25]], "relaxed_in": "r²SCAN", "starting_structure": "a calculated one from the Alexandria database"}, "ground_state": {"method": "r²SCAN", "program": "dft", "energy_above_hull_meV_per_atom": 17, "magnetic_order": "antiferromagnetic"}, "notes_on_the_results": {"notes": ["In the calculated order, spins are opposed in 3/4 of the V–V pairs at 2.73 Å and in half at 3.86 Å. The real crystal's pattern can be another.", "It isn't an altermagnet, since a translation takes one spin's atoms to the other's, which makes the two spins' bands the same at every k-point. None of the orders that were searched is one.", "The remaining notes are on the crystal's structure and ground state.", "The crystal lies 17 meV per atom above another structure of this formula, one from our own calculations in space group Cmcm too but with its atoms arranged differently.", "A non-collinear magnetic order, of which none was calculated, is likely to be lower."]}}